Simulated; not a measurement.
{"formula": "AgMg2AlTe4", "space_group": "I-42m", "property": "quasiparticle band gap", "method": {"name": "G₀W₀ from r²SCAN, without phonons or spin–orbit coupling, but for the values that name the coupling", "program": "dft", "known_error": "In our tests on 16 compounds of silver, whose filled d levels lie near the valence top, G₀W₀ from r²SCAN was 0.2 eV narrower than the measured gap on average."}, "notes": ["G₀W₀ from r²SCAN falls short by 0.4 eV in AgI, 0.5 in ZnO and, at worst, 1.35 in CdF₂.", "For the gap with spin–orbit coupling, each band edge is moved as the coupling moves it in r²SCAN.", "The DFT code gives the quasiparticle levels, and our own scripts extrapolate them in plane waves and k-points and interpolate them onto a denser mesh of k-points."], "structure": {"cell": {"a": 6.402, "c": 12.414}, "sites": [["Ag", "2a", 0, 0, 0], ["Mg", "4d", 0, 0.5, 0.25], ["Al", "2b", 0, 0, 0.5], ["Te", "8i", 0.2378, 0.2378, 0.3794]], "relaxed_in": "r²SCAN+rVV10", "starting_structure": "a calculated one from the Alexandria database"}, "values": {"band_gap_eV": 3.18, "gap_type": "direct", "valence_top_at": "Γ", "conduction_bottom_at": "Γ", "least_direct_gap_eV": 3.18, "numerical_error_eV": 0.06, "quasiparticle_weight_at_valence_top": 0.78, "quasiparticle_weight_at_conduction_bottom": 0.8, "gap_between_the_same_states_in_r²SCAN_eV": 2.35, "gap_between_the_same_states_with_bare_exchange_eV": 8.2, "band_gap_with_spin_orbit_eV": 2.99, "least_direct_gap_with_spin_orbit_eV": 2.99}, "ground_state": {"method": "r²SCAN+rVV10", "program": "dft", "energy_above_hull_meV_per_atom": 6, "band_gap_eV": 2.31, "band_gap_with_spin_orbit_eV": 2.12, "magnetic_order": "none"}, "notes_on_the_results": {"notes": ["G₀W₀ starts from r²SCAN without rVV10, whose gap on this structure is 2.35 eV.", "On 32 k-points, with the screening and the empty bands cut off at 100 eV, G₀W₀'s gap is an unconverged 3.05 eV. Extrapolating the mesh, from 16 and 32 points, changes that by +0.03 eV. Extrapolating the basis, by runs with harder PAW files and cutoffs of up to 260 eV on a coarser mesh, and by a remainder that is fitted to higher cutoffs in small cells, changes it by +0.10 eV. The numerical error is about ±0.06 eV, mostly from the basis."]}, "run_times": {"this_property": ["G₀W₀@r²SCAN quasiparticle energies with their ground state, 4 runs (8 atoms): from 13 s (4 k-points, 631 bands, 100 eV screening cutoff) to 51 s (4 k-points, 1,281 bands, 165 eV screening cutoff) on 4 vCPUs (Intel Xeon), summing to 2.0 min.", "G₀W₀@r²SCAN quasiparticle energies with their ground state, 2 runs (8 atoms): 18 s (32 k-points, 631 bands, 100 eV screening cutoff) and 35 s (4 k-points, 2,479 bands, 260 eV screening cutoff) on 16 vCPUs (AMD EPYC).", "r²SCAN+rVV10 single point with band energies, 2 runs (8 atoms, 36 k-points): 6 s (bands at 1 k-point) and 16 s (bands at 5 k-points) on 4 vCPUs (Intel Xeon).", "r²SCAN single point, 2 runs (8 atoms): 10 s (36 k-points) and 26 s (147 k-points) on 4 vCPUs.", "r²SCAN single point with band energies, 3 runs (8 atoms, 36 k-points): from 5 s (bands at 1 k-point) to 17 s (bands at 39 k-points) on 4 vCPUs (Intel Xeon 6975P-C), summing to 30 s.", "r²SCAN+SOC single point with band energies (8 atoms, 36 k-points, with a search for the band edges over many further k-points): 37 s on 4 vCPUs (Intel Xeon 6975P-C).", "Together these used 31 vCPU-minutes."]}}